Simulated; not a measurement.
{"formula": "Y4Fe3Al16", "space_group": "P4/mmm", "property": "altermagnetism and spin splitting", "method": {"name": "r²SCAN", "program": "dft", "known_error": "Its classing of a given order agreed with a second analysis for all 137 antiferromagnets in our tests, so it is as sure as the calculated order and structure."}, "notes": ["In the calculated order, spins are opposed in all of the Fe2–Fe2 pairs at 4.27 Å and in none of the Fe1–Fe1 pairs at 6.05 Å. An element's sites are numbered as they come in the structure. The real crystal's pattern can be another.", "The remaining notes are on the crystal's structure and ground state.", "r²SCAN puts the magnetic metals Cr, Fe and Co too low in energy beside many of their compounds, so one that has been made can seem unstable, most of all where that element is among its competing phases.", "r²SCAN can give a metal moments that are too large, or that the real one lacks, and can choose the wrong order."], "values": {"is_altermagnet": false, "largest_spin_moment_within_a_sphere_μB": 1.84}, "structure": {"cell": {"a": 6.045, "c": 11.198}, "sites": [["Y", "4i", 0, 0.5, 0.1902], ["Fe", "1a", 0, 0, 0], ["Fe", "2e", 0, 0.5, 0.5], ["Al", "2g", 0, 0, 0.2154], ["Al", "2h", 0.5, 0.5, 0.1943], ["Al", "4j", 0.2789, 0.2789, 0], ["Al", "8r", 0.2497, 0.2497, 0.384]], "relaxed_in": "r²SCAN", "starting_structure": "a calculated one from the Alexandria database"}, "ground_state": {"method": "r²SCAN", "program": "dft", "energy_above_hull_meV_per_atom": 44, "magnetic_order": "antiferromagnetic"}, "notes_on_the_results": {"notes": ["It isn't an altermagnet, since a translation takes one spin's atoms to the other's, which makes the two spins' bands the same at every k-point. None of the orders that were searched is one."]}}